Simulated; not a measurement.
{"formula": "Ca2PbCuF8", "space_group": "P-1", "property": "refractive index and optical absorption", "method": {"name": "r²SCAN by independent particles, moved to HSE06's gap, without excitons, local fields, phonons or spin–orbit coupling", "program": "dft", "known_error": "We have no test on magnets, and in our tests on 54 other crystals with direct gaps over 1.2 eV, it missed the refractive index measured below the gap by 3% on average."}, "notes": ["The onsets share the error of HSE06's gap. In our tests on 44 magnetic insulators of 3d metals, HSE06 missed the measured gap, mostly an edge of absorption, by 0.7 eV on average, and was usually too wide.", "Coordinates of k are in the reciprocal axes of the conventional cell.", "The remaining notes are on the crystal's structure and ground state.", "r²SCAN can choose the wrong magnetic order, or give one to a crystal that really has none."], "caution": "Some of these results are doubtful; see the notes after them.", "values": {"refractive_index_at_long_wavelengths": 1.57, "electronic_permittivity": 2.46, "refractive_index_at_589_nm": 1.58, "refractive_index_at_589_nm_by_polarisation": {"at 41° from b": 1.56, "at 39° from c": 1.59, "at 49° from b": 1.6}, "birefringence_at_long_wavelengths": 0.043, "birefringence_at_589_nm": 0.046, "abbe_number": 56, "onset_of_direct_absorption_at_1_per_μm_eV": 4.23, "onset_above_band_gap_eV": 0.29, "onset_of_direct_absorption_at_10_per_μm_eV": 7.69, "direct_absorption_at_589_nm_per_μm": 0, "efficiency_of_an_ideal_solar_cell_0.5_μm_thick_by_direct_absorption_percent": 0.0}, "structure": {"cell": {"a": 3.985, "b": 5.534, "c": 7.78, "alpha": 84.56, "beta": 88.69, "gamma": 84.61}, "sites": [["Ca", "2i", 0.4879, 0.4802, 0.2608], ["Pb", "1a", 0, 0, 0], ["Cu", "1b", 0, 0, 0.5], ["F", "2i", 0.0371, 0.3269, 0.7576], ["F", "2i", 0.0647, 0.1835, 0.288], ["F", "2i", 0.3928, 0.764, 0.4801], ["F", "2i", 0.5097, 0.7304, 0.9831]], "relaxed_in": "r²SCAN", "starting_structure": "a calculated one from the Alexandria database"}, "ground_state": {"method": "r²SCAN", "program": "dft", "energy_above_hull_meV_per_atom": 64, "magnetic_order": "ferromagnetic", "kind_of_order_is_decided_in_this_method": false}, "notes_on_the_results": {"notes": ["Every transition is moved up by 2.04 eV, which makes the least direct gap 4.03 eV, as in HSE06. The band gap in HSE06 is 3.94 eV, and without a phonon or the flip of a spin nothing is absorbed between the two.", "The transition across r²SCAN's least direct gap, at the zone-boundary point k = (0.5, 0.5, 0), is forbidden or nearly so: its Kane energy 2|p|²/m is under 0.01 eV. No transition at that point up to 3.0 eV higher has a mean Kane energy of 1 eV.", "Some polarisation reaches 1 per μm at 4.07 eV, but from 4.76 to 5.89 eV none does, and only at 7.62 eV do they all. The first polarisation lies at 22° from c and the last at 45° from a, 41° apart. In between, the strongest absorption falls back to 0.00 per μm, at 5.60 eV.", "Up to 11 eV, the mean ε₂, smoothed by 0.1 eV, has peaks of 0.15 at 4.4 eV, 2.3 at 8.1 eV and 2.4 at 10.7 eV.", "The shift exceeds the gap that it corrects, so the strength of the absorption near the edge is uncertain. Where that absorption is strong, the index is uncertain too, even at long wavelengths. In a magnet one shift for all transitions is crude, and those within an ion's own shell, which colour many such crystals, are missing. If p, d or f levels of Pb form a band edge, spin–orbit coupling mixes them, which can brighten a weak or forbidden transition, though not one that parity forbids, and can shrink the spread between polarisations.", "A weaker band lies below the main absorption, and the onset at 1 per μm may be either's.", "The remaining notes are on the crystal's structure and ground state.", "The magnetic order is undecided, since the lowest states are too close to rank with confidence.", "The gap depends on the order: in r²SCAN and on the same k-points, another state, with opposed spins and no net moment, has a gap that is 0.05 eV wider.", "Without a U, the gap in r²SCAN of a compound with moments on an open d shell can be several times too narrow."]}, "run_times": {"this_property": ["HSE06 single point with band energies (12 atoms, 48 k-points, bands at 5 k-points, spin-polarised): 20 s on 16 vCPUs (AMD EPYC).", "r²SCAN single point with independent-particle optics (12 atoms, 240 k-points, 120-point k-mesh for the optics, 102 bands, k·p interpolation between the k-points, spin-polarised): 39 s on 16 vCPUs (AMD EPYC).", "r²SCAN single point with independent-particle optics (12 atoms, 240 k-points, 1 k-point for the optics, 28 empty bands, spin-polarised): 30 s on 16 vCPUs (AMD EPYC).", "Together these used 24 vCPU-minutes."]}}